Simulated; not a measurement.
{"formula": "MgTi2O2(PO4)2", "space_group": "P2_1/c", "property": "point defect", "of": {"defect": "Ti on Mg's site"}, "method": {"name": "r²SCAN supercell at one k-point, searched from several starting structures in PBEsol, relaxed in VASP, given its energies by single points in our DFT code, corrected for its size, and set against HSE06's band edges", "program": "VASP 6.6.1 for the supercells' structures, with our DFT code for their energies, our DFT code for the band edges and the permittivity, our DFT code for the search for higher spins, and pydefect 0.10.1 for the correction", "known_error": "This sort of defect wasn't checked systematically, but donors' levels deeper than 0.1 eV were 0.4 eV from measured ones on average, and anion vacancies' 0.6 eV; formation energies were 0.5 eV off for Schottky and Frenkel pairs, nearly all in halides, and a like calculation of neutral oxygen vacancies was 0.8 eV off. All those tests but the oxygen vacancies' had VASP's energies for the supercells, and not our DFT code's. For those energies the cells weren't relaxed again in our DFT code, which would usually change the energies only slightly. A capture's relaxation and emission peak are more sensitive to that."}, "notes": ["Charges from +2 to 0 were calculated, in a supercell of 90 atoms whose images lie 10.4 Å apart. There, at one mean-value k-point, away from Γ, VASP relaxed ten defect structures with PBEsol, and then, with r²SCAN, the best at each charge that the defect held. A relaxation stops, often at its first step in the second functional, once it is predicted to gain under 4 meV more in the first or 8 meV in the second, and that gain is counted. One that runs out of steps may have up to 50 meV left. The size correction (after Kumagai and Oba) uses a static permittivity of 8.9 to 14.2 by axis.", "The remaining notes are on the crystal's structure and ground state.", "In a wide-gap oxide of Ti, V, Nb, Ta, Mo or W, the gap in r²SCAN is typically 0 to 15% below the measured edge of absorption, by our tests."], "caution": "Some of these results are doubtful; see the notes after them.", "values": {"host_band_gap_eV": 5.07, "stable_charges": [2, 1, 0], "further_charges_may_be_stable": true, "transition_levels": [{"charges": "+2/+1", "above_valence_band_eV": 3.11, "below_conduction_band_eV": 1.95}, {"charges": "+1/0", "above_valence_band_eV": 4.14, "below_conduction_band_eV": 0.93}], "formation_energy_with_fermi_level_at_valence_band_top_eV": {"+2": -6.66, "+1": -3.55, "0": 0.59}, "formation_energy_with_fermi_level_in_mid_gap_eV": -1.6, "growth_for_these_energies": {"favours_the_defect": "most", "chemical_potentials_from_elements_at_0_K_eV": {"Ti": -3.17, "Mg": -3.53}, "in_equilibrium_with": ["elemental P", "solid TiO₂ from the Materials Project", "solid Ti₂O(PO₄)₂ (structure by analogy)"]}, "opposite_growth": {"chemical_potentials_from_elements_at_0_K_eV": {"Ti": -7.78, "Mg": -5.48}, "in_equilibrium_with": ["O₂ gas at 1000 K and 1 bar", "solid Mg₃(PO₄)₂ from the Materials Project"], "adds_to_formation_energy_eV": 2.66}, "unpaired_electrons": {"+2": 0, "+1": 1, "0": 2}, "capture_of_a_carrier": {"charge_before": 1, "captures": "hole", "zero_phonon_line_eV": 3.11, "relaxation_energy_eV": 0.86, "mean_phonon_energy_meV": 98, "huang_rhys_factor": 8.8, "classical_barrier_to_nonradiative_capture_eV": 1.48, "emission_peak_if_radiative_eV": 2.26, "emission_width_at_300_K_eV": 0.7}}, "structure": {"cell": {"a": 7.36, "b": 7.404, "c": 7.323, "beta": 119.47}, "sites": [["Mg", "2a", 0, 0, 0], ["Ti", "4e", 0.2665, 0.2225, 0.793], ["P", "4e", 0.2444, 0.6216, 0.9947], ["O", "4e", 0.0593, 0.7481, 0.4134], ["O", "4e", 0.2139, 0.0034, 0.3136], ["O", "4e", 0.2313, 0.1607, 1.0015], ["O", "4e", 0.2592, 0.5083, 0.1768], ["O", "4e", 0.443, 0.7336, 0.0716]], "relaxed_in": "r²SCAN", "starting_structure": "a calculated one from the Materials Project"}, "ground_state": {"method": "r²SCAN", "program": "our DFT code", "energy_above_hull_meV_per_atom": 0, "magnetic_order": "none"}, "notes_on_the_results": {"notes": ["Aligned by the mean electrostatic potential, HSE06's valence-band top lies 0.77 eV below r²SCAN's, and its conduction-band bottom 0.62 eV above r²SCAN's, whose gap is 3.67 eV with the supercell's settings. Unless it is said below, a deep level stays put while those edges move, so its depth changes by that edge's shift.", "The formation energies and levels are from single points in our DFT code with r²SCAN, at the same k-point, on the structures that VASP relaxed: the perfect cell's and the defect's at charges of +2, +1 and 0. The elements' energies are our DFT code's too, as the chemical potentials are. The structures, the spins, the orbitals that decide which states count and the relaxation that follows a capture are VASP's. So are r²SCAN's own gap and band edges above, and the energy by which the perfect crystal traps a carrier, which therefore compares only roughly with the energies here.", "At a charge of +2, it has 6 O at 1.91 to 2.02 Å, where Mg had 6 O at 2.06 Å. At a charge of +1, with one unpaired electron and 77% of the atoms' spin on one Ti, it has 6 O at 1.97 to 2.05 Å, where Mg had 6 O at 2.06 Å. At a charge of 0, with two unpaired electrons and 49% of the atoms' spin on one Ti, it has 6 O at 1.99 to 2.07 Å, where Mg had 6 O at 2.06 Å.", "Where a closed shell's last filled and first empty orbitals lay close in energy and were at least partly localised, our DFT code relaxed it in r²SCAN both without spin and as a triplet. For the charge of 0, where they lay 0.35 eV apart, the triplet was then relaxed in VASP too, and there it lies 0.16 eV lower than the closed shell, and so takes its place. No state with opposed spins and no net moment was sought.", "At a charge of +1 the defect can capture a hole from the valence-band top, which frees 3.11 eV. The atoms then move, by 1.2 amu^½ Å in mass-weighted distance, and give 0.86 eV to phonons, so the emission peaks at 2.26 eV. Of that relaxation, 0.39 eV is the correction for the cell's size, mostly for the ions' polarisation beyond it. The motion and its forces are only those within the cell. By the forces that set off that motion, the phonons' mean energy is 98 meV, and so the Huang–Rhys factor is 8.8. That makes the band 0.68 eV wide at half its height in the cold, and 0.70 eV at 300 K. The two states' parabolas cross 1.5 eV up, which is the classical barrier to capture without light. Any error in HSE06's gap passes into these energies. Stiff modes rule the phonons' mean energy, so the Huang–Rhys factor is a lower bound. This isn't the light of a transition within Ti's own d or f shells, which wasn't calculated. The hole is taken from its band's edge, though by this method it first traps itself in this crystal, by 0.94 eV, which would lower the zero-phonon line by as much. In our tests in GaN, this method's emission peaks were 0.15 to 0.9 eV too low.", "Where Ti has a partly filled d or f shell, its levels are less sure, since r²SCAN misplaces such a shell. No run was made at a negative charge, since the search stops where PBEsol shows no level of the defect's own for more electrons, so such a state isn't ruled out.", "O₂ is taken as no richer than at 1000 K and 1 bar, and all else is at 0 K. With the Fermi level less than 3.55 eV above the valence-band top its energy is below zero, so it would form until it had pushed the Fermi level back.", "Each charge's spin was chosen at a k-point that splits degenerate levels, and in PBEsol unless another came close there or a triplet was run as above, so a higher one may be the true one. Only the nearest neighbours are listed, so longer bonds may be left out. In such a compound of Ti, HSE06's gap may be too wide as well as too narrow, and the levels' depths err with it. The edges' error also passes into the formation energies of charged states, and of those with a shallow or localised carrier."]}, "run_times": {"this_property": ["Our DFT code, r²SCAN single point, 5 runs: from 15 s (30 atoms, 36 k-points) to 2.8 min (90 atoms, 1 k-point, spin-polarised) on 4 vCPUs, summing to 7.6 min.", "Our DFT code, HSE06 single point with band energies (30 atoms, 20 k-points, bands at 3 k-points): 1.8 min on 16 vCPUs (AMD EPYC).", "Our DFT code, r²SCAN single point with band energies (30 atoms, 64 k-points, bands at 4 k-points): 7 s on 16 vCPUs (AMD EPYC).", "Our DFT code, r²SCAN DFPT Γ-point phonons, permittivity and Born charges with their ground state (30 atoms, 36 k-points, further k-points of its own for the field's response): 82 s on 16 vCPUs (AMD EPYC).", "pydefect, finite-size charge corrections, 9 runs: 2 to 3 s each on 4 vCPUs (AMD EPYC), summing to 19 s.", "Our DFT code, r²SCAN relaxation of a supercell's atoms, to compare its spins, 2 runs (90 atoms, 1 k-point): 2.3 min (4 steps) and 7.4 min (spin-polarised, 5 steps) on 4 vCPUs (Intel Xeon).", "Its runs, timed or not, include those on the perfect crystal, and any on an element, but not those behind its hull of competing phases."]}}